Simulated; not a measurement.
{"formula": "Ca2TaWO6", "space_group": "R3", "property": "magnetic ordering temperature, exchange couplings and magnons", "method": {"name": "r²SCAN+U (U = 3 eV on W) fit to collinear orders' energies, with a classical Monte Carlo", "program": "The DFT code and UppASD 6.0.2", "known_error": "On oxides and fluorides with a U it was mostly too low, and came within a quarter of the measured ordering temperature for 7 of 9 in our first test but only 1 of 11 in a second, where it gave 0.1 to 2 times the measured one, and it was far too high for a ferromagnetic iodide."}, "notes": ["These values belong to the calculated collinear order, which may well not be the real one, and another order would have others.", "The couplings are from the energies of collinear orders, with the relaxed crystal held. 12 runs were made, in cells of up to 40 atoms. The k-meshes have 16 to 36 points.", "The model leaves out anisotropy, which can hold a collinear order against a small gain.", "The Curie–Weiss temperature is much rougher than an ordering temperature, and can have the wrong sign where couplings compete.", "A coupling's neighbours are the number of such pairs that an atom of its first site has, on average.", "With the same couplings, quantum spins S would have mean-field and Curie–Weiss temperatures (S + 1)/S times as large as these classical ones.", "With a U the couplings and magnons may still be too strong. Classical spins order too low, which can hide that in the temperature.", "The values leave out spin–orbit coupling.", "The remaining notes are on the crystal's structure and ground state.", "The gap in r²SCAN+U may be too narrow, but a U on Mo or W can also open a gap in a crystal that is really a metal.", "The magnetic orders were compared without spin–orbit coupling, which is strong on W, and can change which is lowest.", "r²SCAN+U can choose the wrong magnetic order, or give one to a crystal that really has none."], "caution": "Some of these results are doubtful; see the notes after them.", "structure": {"cell": {"a": 5.61, "c": 13.734}, "sites": [["Ca", "3a", 0, 0, 0], ["Ca", "3a", 0, 0, 0.4978], ["Ta", "3a", 0, 0, 0.2313], ["W", "3a", 0, 0, 0.7311], ["O", "9b", 0.0062, 0.4143, 0.9744], ["O", "9b", 0.0861, 0.7305, 0.8102]], "relaxed_in": "r²SCAN+U (U = 3 eV on W)", "starting_structure": "a calculated one from the Alexandria database"}, "values": {"neel_temperature_K": null, "mean_field_temperature_K": null, "curie_weiss_temperature_K": -157, "model_keeps_the_order": false, "magnon_bandwidth_meV": null, "mean_spins_with_what_they_induce_μB": {"W": 3.0}, "chief_couplings": [{"pair": "W–W", "distance_Å": 5.61, "neighbours": 6, "spins": "opposed", "J_meV": -3.41}, {"pair": "W–W", "distance_Å": 5.61, "neighbours": 6, "spins": "parallel", "J_meV": -2.58}, {"pair": "W–W", "distance_Å": 7.93, "neighbours": 6, "spins": "opposed", "J_meV": -0.79}]}, "ground_state": {"method": "r²SCAN+U", "program": "dft", "energy_above_hull_meV_per_atom": 92, "magnetic_order": "antiferromagnetic"}, "notes_on_the_results": {"notes": ["They are fitted to E = −Σ J e·e over pairs of unit vectors, so a positive J favours parallel spins. There are 3 couplings, out to 7.9 Å, which take in those of longer bonds. The fit misses the energies by 0.10 meV per spin, where those energies span 26 meV per spin.", "All of one atom's couplings add up to: W +9.76 meV. In such a sum each counts as positive where it favours this order. In the model, parallel spins lie 25 meV per spin above this order, with the structure held.", "Cooled in UppASD, the model ends in a spiral or canted state, 0.67 meV per spin below this order. That gain is 12.1% of the cooled state's energy. In that state the W–W pairs at 5.61 Å that are parallel in this order have a mean cosine of +0.06, and the W–W pairs at 5.61 Å that are opposed in this order have a mean cosine of −0.61.", "In a classical Monte Carlo (UppASD) the cooled state orders at 14 K, against 43 K in mean field. Since that state isn't the collinear order that was calculated, neither of its temperatures is given as a value.", "The remaining notes are on the crystal's structure and ground state.", "Another structure of this formula, one from the Materials Project in space group P2_1/c, lies 26 meV per atom below the crystal.", "The lowest calculated mixture of competing phases rests on the fitted energy of W, with which that metal's compounds are usually off by 0.1 eV for each of its atoms, and seldom by over 0.3. Alloys and other metal-rich compounds of W are left out in r²SCAN+U, and one of them might lower the mixture."]}, "run_times": {"this_property": ["r²SCAN+U single point, 2 runs (20 atoms, 32 k-points, spin-polarised): 15 to 22 s each on 4 vCPUs (Intel Xeon).", "r²SCAN+U single point, 10 runs (spin-polarised): from 13 s (20 atoms, 32 k-points) to 54 s (40 atoms, 3×3×3 k-mesh) on 16 vCPUs, summing to 4.9 min.", "UppASD, classical Heisenberg Monte Carlo temperature scan with the model's ground state (2 spins and 18 couplings per cell, supercells of some thousands of spins): 17 s on 16 vCPUs (AMD EPYC).", "Together these used 85 vCPU-minutes."]}}